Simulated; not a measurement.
{"formula": "Sm2OSeF2", "space_group": "P6_3/m", "property": "band gap", "method": {"name": "HSE06, without phonons or spin–orbit coupling", "program": "our DFT code", "known_error": "In our tests on six semiconductors with 4f electrons in the core, HSE06's gap was narrower than the measured one, mostly an edge of absorption, by 0.35 eV on average and by up to 0.6."}, "notes": ["Real 4f levels can lie within the gap, and absorb light below it.", "The remaining notes are on the crystal's structure and ground state.", "Sm is calculated as trivalent, with its 4f electrons held in the core, so their moment and levels are left out. Its PAW file is pslibrary's, regenerated with an added f projector that was set by agreement with VASP.", "Sm's empty 4f level may really lie below the conduction band, and narrow the gap."], "structure": {"cell": {"a": 13.617, "c": 3.822}, "sites": [["Sm", "6h", 0.0553, 0.2888, 0.25], ["Sm", "6h", 0.1183, 0.6035, 0.25], ["O", "6h", 0.4269, 0.0147, 0.25], ["Se", "6h", 0.4865, 0.2812, 0.25], ["F", "6h", 0.0669, 0.7522, 0.25], ["F", "6h", 0.2088, 0.1072, 0.25]], "relaxed_in": "r²SCAN", "starting_structure": "a calculated one from the Materials Project"}, "values": {"band_gap_eV": 3.73, "gap_type": "direct", "valence_top_at": "Γ", "conduction_bottom_at": "Γ", "least_direct_gap_eV": 3.73}, "ground_state": {"method": "r²SCAN", "program": "our DFT code", "energy_above_hull_meV_per_atom": 0, "band_gap_eV": 3.23, "magnetic_order_without_4f_moments": "none"}, "run_times": {"this_property": ["Our DFT code, HSE06 single point with band energies (36 atoms, 20 k-points, bands at 5 k-points): 7.6 min on 32 vCPUs (AMD EPYC)."]}}